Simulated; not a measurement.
{"formula": "BaSrW2O8", "space_group": "I-4m2", "property": "second-order optical susceptibility", "method": {"name": "r²SCAN perturbation theory to third order, for the electrons at low frequency with the ions held", "program": "The DFT code, with our own scripts for the figures over directions", "known_error": "In our tests on 17 crystals with gaps over 1.5 eV in r²SCAN, a main entry was typically 15% from the one measured with infrared light and at worst 3 times it, in NaNO₂, and small entries were far rougher."}, "notes": ["The response has local fields but no excitons, and keeps r²SCAN's own gap, which is about 5.1 eV on its k-mesh, though a mesh can miss the band edges.", "d is half of χ⁽²⁾, in Voigt's notation with x, y and z along a, b and c. Symmetry, and Kleinman's at low frequency, gives the entries that aren't listed, and all change sign in the inverted crystal.", "A powder's d is Kurtz and Perry's root mean square over orientations, which ignores phase matching. The largest d is a size, without its sign.", "Miller's ratio is the powder's d over the cube of the mean linear susceptibility.", "The values leave out spin–orbit coupling.", "The remaining notes are on the crystal's structure and ground state.", "In a wide-gap oxide of Ti, V, Nb, Ta, Mo or W, the gap in r²SCAN is typically 0 to 15% below the measured edge of absorption, by our tests."], "values": {"powder_d_pm_per_V": 0.07, "largest_d_with_pump_and_harmonic_polarised_alike_pm_per_V": 0.1, "light_polarised_for_that_d": "at θ = 55° from z and φ = 0° from x", "d_pm_per_V": {"d31": 0.09}, "refractive_indices_for_light_polarised": {"across c": 1.676, "along c": 1.765}, "miller_ratio_pm_per_V": 0.01}, "structure": {"cell": {"a": 7.871, "c": 7.028}, "sites": [["Ba", "2a", 0, 0, 0], ["Sr", "2c", 0, 0.5, 0.25], ["W", "2b", 0, 0, 0.5], ["W", "2d", 0, 0.5, 0.75], ["O", "8i", 0.181, 0, 0.6524], ["O", "8i", 0.3242, 0, 0.0914]], "relaxed_in": "r²SCAN", "starting_structure": "a calculated one from the Alexandria database"}, "ground_state": {"method": "r²SCAN", "program": "dft", "energy_above_hull_meV_per_atom": 58, "magnetic_order": "none"}, "run_times": {"this_property": ["r²SCAN DFPT Raman tensors and χ⁽²⁾ with their ground state (12 atoms, 3×3×3 k-mesh, further k-points of its own for the field's response): 16 s on 16 vCPUs (AMD EPYC)."]}}